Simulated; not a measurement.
{"formula": "NaSr2AmTi4O12", "space_group": "P-42m", "property": "orbital make-up of the electronic states", "method": {"name": "r²SCAN, with Löwdin's projections of the states", "program": "our DFT code", "known_error": "In our tests on 61 crystals, our DFT code and VASP agreed within 0.05 eV on a centre and 1 point on a share nine times in ten, but another choice of orbitals often changes a share by 10 to 60% of itself, and typically moves a centre by 0.1 eV, or by 0.3 for an early metal's d and 0.7 for a metal's p."}, "notes": ["Our DFT code projects the states on free atoms' orbitals, made orthogonal by Löwdin's method, and our own script averages over energy, so counts and shares are approximate.", "A shell's centre is the mean energy of the middle 80% of its filled states, over all its element's atoms, and its marks are the means around their 10% and 90% points. Its count includes its share of the bonds, so a formally empty shell has one too.", "What a shell has below the lowest energy that is counted, as in the 2s bands of N, O and F, is left out, so its count can be short.", "Energies are from the valence-band top, and states are counted down to −12 eV. A shell may have gaps between its marks, so its centre is a mean and needn't be a level. Weight in a distant band can pull a mark far out, and the centre too.", "In reality the 5f states of Am are much changed by spin–orbit coupling and by correlation, which are left out, so their figures are only a rough guide.", "The shares of the highest filled and the lowest empty state are means over any states that are degenerate with them. Those within 0.3 eV can differ, since a flatter band nearby can outweigh that state.", "The rest of the states lies in shells that aren't named, such as most elements' outer s, or in no orbital, as between the atoms. Most metals' empty p shells aren't projected on, so their neighbours' counts and shares take in part of that weight.", "The empty d shell of Sr is projected on for the shares, and not for the counts.", "The d shells of Sr and Am are wide enough to take in part of the neighbours' states, so their weight in the filled states can be too high.", "The remaining notes are on the crystal's structure and ground state.", "A partly filled 5f shell has several states in r²SCAN, and a calculation can end in one that is up to 0.1 eV per atom above the lowest, with another gap and another ranking of the magnetic orders. In our tests against measurement, r²SCAN bound trivalent americium too weakly, by about 0.8 eV for each Am atom, and tetravalent by 0.4. So it can make americium divalent where it really isn't.", "The ground state's moments on americium are the spins alone, without the orbital moments that spin–orbit coupling brings. In trivalent americium, the usual kind, the orbital moment cancels the spin, so americium may really have no moment.", "r²SCAN puts the filled 5f levels of americium too high and the empty ones too low, so the real gap may be much wider than r²SCAN's, as it was by 1.5 to 2 eV in our tests of three dioxides.", "r²SCAN can choose the wrong magnetic order, or give one to a crystal that really has none."], "caution": "The crystal's structure or ground state is in some doubt; see the notes after the results.", "values": {"filled_shells": {"Am 6d": {"electrons_per_atom": 1.1, "centre_eV": -4.19, "lower_mark_eV": -5.4, "upper_mark_eV": -2.2}, "Am 5f": {"electrons_per_atom": 6.2, "centre_eV": -0.77, "lower_mark_eV": -2.3, "upper_mark_eV": -0.2}, "Ti 3d": {"electrons_per_atom": 2.0, "centre_eV": -4.45, "lower_mark_eV": -5.5, "upper_mark_eV": -2.7}, "O 2p": {"electrons_per_atom": 5.0, "centre_eV": -3.39, "lower_mark_eV": -5.2, "upper_mark_eV": -1.7}}, "shares_within_0.3_eV_of_the_valence_band_top_percent": {"Am 5f": 84, "O 2p": 12, "Ti 3d": 2, "Am 6d": 1, "the rest": 1}, "shares_within_0.3_eV_of_the_conduction_band_bottom_percent": {"Am 5f": 86, "O 2p": 9, "Ti 3d": 2, "Am 6d": 1, "the rest": 1}, "shares_of_the_highest_filled_state_percent": {"Am 5f": 75, "O 2p": 19, "Ti 3d": 4, "Am 6d": 1, "the rest": 1}, "shares_of_the_lowest_empty_state_percent": {"Am 5f": 93, "O 2p": 3, "Ti 3d": 2, "the rest": 1}, "other_spins_edge_below_the_valence_band_top_eV": 1.07, "other_spins_edge_above_the_conduction_band_bottom_eV": 0.89, "top_and_bottom_have_opposite_spins": false}, "structure": {"cell": {"a": 5.447, "c": 7.842}, "sites": [["Na", "1a", 0, 0, 0], ["Sr", "1b", 0.5, 0.5, 0.5], ["Sr", "1c", 0, 0, 0.5], ["Am", "1d", 0.5, 0.5, 0], ["Ti", "4m", 0, 0.5, 0.2465], ["O", "2e", 0.5, 0, 0], ["O", "2f", 0.5, 0, 0.5], ["O", "4n", 0.216, 0.216, 0.2491], ["O", "4n", 0.2953, 0.2953, 0.759]], "relaxed_in": "r²SCAN", "starting_structure": "a guess, made by putting other elements into another crystal's structure, with its cell estimated from like compounds, by learned potentials and a fit to DFT's volumes"}, "ground_state": {"method": "r²SCAN", "program": "our DFT code", "energy_above_hull_meV_per_atom": null, "magnetic_order": "ferromagnetic", "kind_of_order_is_decided_in_this_method": false}, "notes_on_the_results": {"notes": ["The remaining notes are on the crystal's structure and ground state.", "The magnetic order is undecided, since the lowest states are too close to rank with confidence.", "An order of the f orbitals strains the crystal by up to 0.3% and shifts atoms by up to 0.04 Å, which is averaged out in the structure that is given.", "The f electrons can settle in several states here, and a plain start needn't reach the lowest. So after a first relaxation and search of the magnetic orders, our DFT code searched for it, on coarse settings and with no symmetry imposed. The r²SCAN structure and order were then found again, starting from that search's orbitals, which may have less symmetry than the structure that is given. A lower state may still exist, as in a larger cell. The crystal isn't compared with competing phases, since their orbitals weren't searched in that way. The ground state wasn't run with spin–orbit coupling, since such a run can't be started from chosen orbitals here."]}, "run_times": {"this_property": ["Our DFT code, r²SCAN single point with density of states, 2 runs (20 atoms, 144 k-points, 700-point k-mesh for the density of states, spin-polarised): 11 to 14 min each on 4 vCPUs (Intel Xeon).", "Of these, the runs added for the analysis of the shells (methods run: r²SCAN) used 46 vCPU-minutes.", "A calculation may also rest on runs that weren't added for it."]}}